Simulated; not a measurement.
{"formula": "BaAl4O7", "space_group": "Pmn2_1", "property": "self-trapping of a carrier as a small polaron", "of": {"carrier": "electron"}, "method": {"name": "r²SCAN supercell at one k-point, searched from several distortions in PBEsol, with the carrier's self-interaction avoided by taking its energy from an orbital of the distorted, neutral cell and its forces from a run with a twentieth of it, and corrected for the cell's size", "program": "VASP 6.6.1, with our DFT code for the permittivities, and pydefect 0.10.1 for the correction", "known_error": "In 34 cases in oxides and halides, of which only three were free holes, it agreed with measurement on whether a carrier traps itself."}, "notes": ["A starting distortion around a single atom was calculated for Ba and Al, and for no other element.", "The remaining notes are on the crystal's structure and ground state.", "The gap in r²SCAN is typically 20 to 30% too narrow, by our tests."], "caution": "The crystal's structure or ground state is in some doubt; see the notes after the results.", "structure": {"cell": {"a": 12.823, "b": 5.151, "c": 4.902}, "sites": [["Ba", "2a", 0, 0.1774, 0], ["Al", "4b", 0.1188, 0.6794, 0.4802], ["Al", "4b", 0.2495, 0.1781, 0.4708], ["O", "2a", 0, 0.7966, 0.3668], ["O", "4b", 0.1324, 0.735, 0.8288], ["O", "4b", 0.1365, 0.3515, 0.4076], ["O", "4b", 0.2232, 0.8641, 0.3259]], "relaxed_in": "r²SCAN", "starting_structure": "a calculated one from the Alexandria database"}, "values": {"trapping_energy_eV": 0.0}, "ground_state": {"method": "r²SCAN", "program": "our DFT code", "energy_above_hull_meV_per_atom": 38, "magnetic_order": "none"}, "notes_on_the_results": {"notes": ["The supercell has 96 atoms, and its images lie 10.3 Å apart. In that cell, at one mean-value k-point, away from Γ, VASP relaxed three starting distortions with PBEsol, in which none bound the electron, and then the likeliest of them with r²SCAN. In r²SCAN, at that k-point, the undistorted cell's lowest empty orbital is 63% on O, 19% on Al and 18% on Ba, counting only what lies within spheres about the atoms, which would miss much of it if it is s-like. The electron's level is the energy of the lowest empty orbital of the distorted, neutral cell.", "A localised electron is only metastable, and costs 0.32 eV more than a free one at the conduction-band bottom. So the trapping energy is given as 0. Its level lies 1.93 eV below that edge, and the distortion costs 2.25 eV.", "20% of its orbital is on one O, with 14% on one Ba, 22% in all on two more O and 15% in all on two Al, up to 4.5 Å away. The first O's 2 bonds to Al, of 1.73 Å, lengthen by 0.04 Å, and its bond to Ba, of 2.71 Å, shortens by 0.13 Å. The O moves 0.23 Å out of the plane of those three.", "These energies already include pydefect's correction for the cell's small size, mostly for the ions' polarisation beyond it. It lowers the electron's energy by 0.47 eV and deepens its level by 0.93 eV, but those parts depend on the supercell, and only the totals belong to the crystal. The correction uses a high-frequency permittivity of 2.8, and a static permittivity of 9.0 to 12.8 by axis.", "The remaining notes are on the crystal's structure and ground state.", "Another structure of this formula, one built by analogy with a form of SrAl₄O₇, in space group C2/c, lies 21 meV per atom below the crystal."]}, "run_times": {"this_property": ["Our DFT code, r²SCAN single point (24 atoms, 32 k-points): 23 s on 4 vCPUs (AMD EPYC).", "Our DFT code, r²SCAN DFPT Γ-point phonons, permittivity and Born charges with their ground state (24 atoms, 32 k-points, further k-points of its own for the field's response): 64 s on 16 vCPUs (AMD EPYC).", "pydefect, finite-size charge corrections: 4 s on 4 vCPUs (AMD EPYC)."]}}